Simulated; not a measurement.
{"formula": "EuSbO2I", "space_group": "Cmcm", "property": "refractive index and optical absorption", "method": {"name": "r²SCAN by independent particles, moved to HSE06's gap, without excitons, local fields, phonons or spin–orbit coupling", "program": "dft", "known_error": "In our test on PbTe, whose gap spin–orbit coupling nearly closes, this method falsely made it a solar cell of 28% efficiency."}, "notes": ["Spin–orbit coupling, which is left out, may change the gap and this spectrum.", "The onsets share the error of HSE06's gap. In our tests on three rock-salt chalcogenides of divalent europium, HSE06's gap was 1 to 1.5 eV narrower than the measured one, and we have no test on its other compounds.", "Coordinates of k are in the reciprocal axes of the conventional cell.", "The remaining notes are on the crystal's structure and ground state.", "r²SCAN can make the volume of a compound of divalent Eu 5% too small.", "r²SCAN puts europium's filled 4f states too high, so the real gap may be much wider than r²SCAN's.", "The ground state's two gaps alone don't show whether spin–orbit coupling has inverted the bands.", "With spin–orbit coupling a gap in r²SCAN is usually too narrow, unless the bands are inverted, so it needn't be nearer the real one than the gap without.", "r²SCAN can choose the wrong magnetic order, or give one to a crystal that really has none."], "caution": "Some of these results are doubtful; see the notes after them.", "structure": {"cell": {"a": 5.788, "b": 13.616, "c": 5.554}, "sites": [["Eu", "4c", 0, 0.1003, 0.25], ["Sb", "4c", 0, 0.4313, 0.25], ["O", "8e", 0.2768, 0, 0], ["I", "4c", 0, 0.7555, 0.25]], "relaxed_in": "r²SCAN", "starting_structure": "a calculated one, made by putting other elements into a structure from the Materials Project or the Crystallography Open Database and relaxing it with the learned potential PET-OMat"}, "values": {"refractive_index_at_long_wavelengths": 2.18, "electronic_permittivity": 4.77, "refractive_index_at_589_nm": 2.38, "refractive_index_at_589_nm_by_polarisation": {"along a": 2.41, "along b": 2.35, "along c": 2.38}, "birefringence_at_long_wavelengths": 0.06, "birefringence_at_589_nm": 0.066, "abbe_number": null, "onset_of_direct_absorption_at_1_per_μm_eV": 2.26, "onset_above_band_gap_eV": 0.08, "onset_of_direct_absorption_at_10_per_μm_eV": 2.67, "direct_absorption_at_589_nm_per_μm": 0, "efficiency_of_an_ideal_solar_cell_0.5_μm_thick_by_direct_absorption_percent": 16.8}, "ground_state": {"method": "r²SCAN", "program": "dft", "energy_above_hull_meV_per_atom": 0, "magnetic_order": "ferromagnetic"}, "notes_on_the_results": {"notes": ["Spin–orbit coupling takes much of r²SCAN's gap, so this spectrum, which lacks it, may be far from the real one.", "Every transition is moved up by 1.79 eV, which makes the least direct gap 2.20 eV, as in HSE06. That is also its band gap, to within 0.02 eV.", "The transition across r²SCAN's least direct gap, at a point near k = (0, 0.54, 0), is forbidden or nearly so: its Kane energy 2|p|²/m is under 0.01 eV. No transition at that point up to 3.0 eV higher has a mean Kane energy of 1 eV.", "Up to 9 eV, the mean ε₂, smoothed by 0.1 eV, has peaks of 1.6 at 2.6 eV, 1.5 at 3.5 eV, 7.2 at 6.9 eV and 7.4 at 7.9 eV.", "The mean index rises by 0.0870 from 656 to 486 nm, for an Abbe number of 15.9, which doesn't count, since the crystal absorbs at or near those wavelengths.", "Sunlight (AM1.5G) offers 10.9 mA/cm² above the band gap of 2.18 eV, of which a film 500 nm thick on a mirror, with no reflection at its front, absorbs 9.7. With only the radiative loss of a perfect absorber with that gap, a film's efficiency would be 16.8%. That is as uncertain as the absorption near the edge.", "The shift exceeds the gap that it corrects, so the strength of the absorption near the edge is uncertain. Where that absorption is strong, the index is uncertain too, even at long wavelengths. In a magnet one shift for all transitions is crude, and those within an ion's own shell, which colour many such crystals, are missing. If p, d or f levels of Sb and I form a band edge, spin–orbit coupling mixes them, which can brighten a weak or forbidden transition, though not one that parity forbids. r²SCAN misplaces the f levels of Eu, so the transitions from or to them are unreliable.", "The remaining notes are on the crystal's structure and ground state.", "Going by its formulas, the lowest mixture of competing phases holds more trivalent Eu than the crystal does. r²SCAN binds that ion too weakly, and so puts the crystal too low against that mixture."]}, "run_times": {"this_property": ["HSE06 single point with band energies (10 atoms, 36 k-points, bands at 8 k-points, spin-polarised): 35 s on 16 vCPUs (AMD EPYC).", "r²SCAN single point with independent-particle optics (10 atoms, 240 k-points, 120-point k-mesh for the optics, 134 bands, k·p interpolation between the k-points, spin-polarised): 47 s on 16 vCPUs (AMD EPYC).", "r²SCAN single point with independent-particle optics (10 atoms, 240 k-points, 1 k-point for the optics, 37 empty bands, spin-polarised): 25 s on 16 vCPUs (AMD EPYC).", "Together these used 29 vCPU-minutes."]}}